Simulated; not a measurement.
{"title": "A matched pair for the selective deposition of Ru: Ru(tmm)(CO)₃, with aniline as the inhibitor, on Ru(0001) and on AlN", "precursor": "Ru(tmm)(CO)₃ [tricarbonyl(trimethylenemethane)ruthenium]", "inhibitor": "aniline", "co-reactant": "H₂ [hydrogen]", "series": ["Selective deposition: Ru(tmm)(CO)₃ [tricarbonyl(trimethylenemethane)ruthenium], after each inhibitor, on two surfaces. The first is bare Ru(0001), and the second is AlN(0001), with NH₂ on three in four of the top Al atoms and NH₃ on the rest", "Selective deposition: Ru(tmm)(CO)₃ [tricarbonyl(trimethylenemethane)ruthenium], after aniline, on two surfaces. The first is bare Ru(0001), and the second is each member in turn"], "method": "Plane-wave PAW DFT, on periodic slabs. Learned potentials quenched any glass and proposed the poses and paths, and r²SCAN+rVV10 refined the lowest, so it gives the structures, bond lengths and charges. The other functionals' energies are single points on those structures, with hybrids only where the slab has a gap. A lower pose or path may exist, and only a few sorts of first reaction were searched. On a layer those were up to three sorts at what is left of the surface, and one attack on the inhibitor.", "known_errors": "Such calculations failed our test of whether they predict a measured selectivity. A kinetic rule, which we fixed beforehand, turned their energies into a call of growth on one surface, on the other, or with no selectivity. It was right for 22 of 50 published cases (44%), where always saying “no selectivity” is right for 25. Of the 25 selective cases it got 6 and had 3 backwards, and it called 9 of the other 25 selective. Where all the functionals agreed it was right for 19 of 38. On 24 further cases it got 11, as does that same guess. This tests the slabs, the energies and that rule together, and says nothing of any one energy's accuracy. The simpler comparisons of rates that are given here weren't tested themselves, and neither they nor the methods' agreement should be read as a forecast of whether or where a film grows. Each surface is one small, ideal patch, which is taken to stay as it is. A rate is that of the most reactive site that was found, however scarce, so a face with few such sites can seem as reactive as one with many. Steps, grain boundaries, dirt, later reactions, the precursor's decomposition in the gas and the growth of nuclei are left out, so a ratio of first steps' rates isn't a film's selectivity. This method's transition states missed our check against measurements: r²SCAN+rVV10 put 18 of 19, mostly of small molecules on silicon and metals, lower against the gas than experiments do, and was off by 0.38 eV on average (76% of their mean size, or 3.7 decades in a rate at 250 °C), and rev-vdW-DF2 by 0.30 eV (59%). A second check judged r²SCAN+rVV10's mean errors by pass marks that we fixed beforehand. Its measurements are mostly of small molecules, and its desorptions mostly of weakly bound ones, near 200 K. The 55 free-energy barriers to desorption from metals were 22% off, mostly too high, which passes, but is no better than guessing one value for all (rev-vdW-DF2 was 30% off, mostly too low, and misses). Without Au and Ag r²SCAN+rVV10's error is 32%, which would miss. The 31 on bare oxides and graphite were 18% off, which passes (rev-vdW-DF2 was 29% off, and misses). The 20 prefactors of desorption were 1.5 decades off, mostly too high, which only just passes, but is no better than guessing one value for all. The 16 free-energy barriers to a first reaction on metals were 26% off, mostly too low, which misses (rev-vdW-DF2 was 26% off, mostly too low, and misses). The 14 free-energy barriers to a layer's decomposition on metals were 51% off, mostly too high, which misses, and is no better than guessing one value for all (rev-vdW-DF2 was 50% off, and misses). The worst was four times too high, in a perfect layer that left its fragments no free site, and 3 more layers gave no value. The 10 chances that a precursor reacts at a collision were 4.2 decades off, too high in 8, which misses, and is no better than guessing one value for all (rev-vdW-DF2 was 4.0 decades off, too high in 8, and misses). About half of those references are our estimates from the dose that saturates a face, whereas the calculation is for its best site. The 12 chances that H₂ or CH₄ reacts at a collision with a metal were 1.6 decades off, too high in 12, which passes (rev-vdW-DF2 was 1.0 decades off, too high in 10, and passes). The 43 full layers' densities were 27% off, which misses. On metals the outcome was right for 42 of 43 molecules that react on heating, and 18 of 27 that leave whole, which misses. Another 5 of its slowest cases hadn't ended. No rate was checked for a precursor of Mo, Ru or Hf, on a native oxide, or for any precursor on a layer.", "definitions": "Energies are electronic ones, in eV, with no zero-point term. A binding energy, a top and a reaction energy count from the surface and the molecule apart, and are negative where they lie lower. A reaction's top is its highest saddle, or what stands in for one, and its products may lie higher still. Its barrier is that top above the whole molecule's bound state, as it's given. No barrier was searched between that state and the gas or a path's start, so the desorption barrier is taken as the binding's size. A reaction's values are those of the site where its path was followed, and its product may lie lower at another. A table of the fastest reaction's rates takes each method's own fastest at each temperature. But on a layer each reaction's way in from the gas was followed too, and gives the top where it's the harder step. A layer's loss counts from the intact layer, with any co-reactant apart. It's that of one of the better-held molecules, so a weaker one may go sooner, and the last ones later. A method that has no value for it is given r²SCAN+rVV10's in the fates. Those and the uptakes are a freshly dosed layer's, before any co-reactant. A star marks what is bound to the surface, and ·H a molecule or ligand that has taken up a hydrogen.", "rates": {"about": "Rates are by transition-state theory, from each named method's energies on r²SCAN+rVV10's structures, with a value for each temperature. The spread is the range of the methods' logarithms. rev-vdW-DF2 and optB88-vdW are close kin, so their agreement shows little. Gases are ideal, with their translation, rigid rotation, symmetry number and spin. Calculated vibrations are r²SCAN+rVV10's harmonic ones, of the whole molecule and of the surface's light atoms that it engages. A small imaginary one counts as real, and any under 50 cm⁻¹ is raised to that. Estimated vibrations come from a rule of ours, which turns a gas's rigid motions into soft vibrations and is fitted to calculated ones, so their prefactors are only typical ones. On 919 calculated states, most of them outside that fit, it misses the free energy's thermal part by 12% on average (about 13-fold in a rate at 280 °C), and by far more with bulky ligands, so it's shifted to match a like calculated state where there is one. For a bulky precursor that is bonded or reacting on an insulator's layer, that shift instead comes from fits of ours to how tightly its structure is held, made on about 4,000 calculated states. With each face left out in turn, they miss those states' thermal part by 5% on average (about threefold in a rate at 250 °C). They're less sure in the most crowded states, and at a top that is no saddle. On a conductor's layer the same fits are used, and are less sure, since they were made on insulators. They're corrected there by half of their mean miss on the clean face, for that precursor or else for others. Every site is taken to cover 0.2 nm², to match the calculated one, to ignore its neighbours and to trap each molecule that strikes it while it's empty. Desorption follows from that by detailed balance. “At once” marks a constant over kT/h, about 10¹³ s⁻¹, where this theory fails and no spread is given. A reaction's rate is how fast an unreacted site is converted for good, if that were its only reaction. A product can fall back until its by-product leaves, or until a further step uses it up, which is assumed to take a second. Only the time that a site spends unreacted is counted, so a rate can exceed that step's. A layer's group that leaves as a molecule counts as lost only once it's in the gas. An H atom that splits off an arriving molecule on a metal is assumed not to return. The rate includes the wait for a molecule, so it can't exceed the collisions, and methods that all reach that limit may still differ on the barrier. Tunnelling, other conformers and a weakly bound molecule's free gliding are left out, so the spread isn't the whole error. These are single steps on an ideal face, and not rates of growth.", "celsius": [150, 250, 350], "pressures_Pa": {"precursor": 10, "inhibitor": 100, "co-reactant": 100}}, "surfaces": {"Ru(0001)": {"is": "bare Ru(0001)", "work_function_eV": {"r²SCAN+rVV10": 5.15}}, "AlN": {"is": "AlN(0001), with NH₂ on three in four of the top Al atoms and NH₃ on the rest", "note": "The slab is undoped, so the field of the crystal's spontaneous polarisation isn't screened by carriers. Its lowest empty level lies at its back, which narrows its gap and can take an adsorbate's electron.", "slab's_band_edges_from_the_vacuum_eV": {"r²SCAN+rVV10": {"highest_filled": -5.23, "lowest_empty": -2.34}, "HSE06-D3(BJ)": {"highest_filled": -5.87, "lowest_empty": -2.4}}}}, "precursor_on_the_clean_surfaces": {"Ru(0001)": {"cell": "1.01 nm², 64 atoms before the gas, 3×3 k-points and 540 eV", "doubts": ["Some of these results are doubtful; see the notes after them."], "whole_molecule": {"held_by": "10 bonds between its C and the face's Ru, 3 bonds between its Ru and the face's Ru and 1 bond between its O and the face's Ru", "shortest_distances_Å": {"its C to the face's Ru": 2.0, "its Ru to the face's Ru": 2.66, "its O to the face's Ru": 2.19}, "its_most_stretched_bond": "Ru–C, by 61%", "bader_charge_of_the_bound_molecule_e": -1.39, "binding_energy_eV": {"r²SCAN+rVV10": -4.17, "rev-vdW-DF2": -3.54, "optB88-vdW": -3.2, "spread": "0.97 eV (23%)"}, "vibrations": "calculated", "desorption": {"log10_prefactor_per_second_at_250_C": 18.9, "log10_rate_constant_per_second": {"r²SCAN+rVV10": [-32.3, -22.5, -15.8], "rev-vdW-DF2": [-24.7, -16.3, -10.7], "optB88-vdW": [-20.7, -13.1, -8.0], "spread": [11.6, 9.4, 7.8]}}}, "fastest_reaction_by_r²SCAN+rVV10_at_250_C": {"equation": "Ru(tmm)(CO)₃ → C₇H₅O₃Ru* + H*, by C–H scission", "doubts": ["Its top is the highest structure on the lowest way through all that DFT's search calculated, and may be no true saddle.", "Some of these results are doubtful; see the notes after them."], "sort": "scission of one of its C–H bonds", "lengths_at_its_top_Å": {"C–H, parting": 1.57}, "bader_charge_of_the_gas's_atoms_at_its_end_e": -1.74, "barrier_eV": {"r²SCAN+rVV10": 0.26, "rev-vdW-DF2": 0.26, "optB88-vdW": 0.31, "spread": "0.05 eV (19%)"}, "reaction_energy_eV": {"r²SCAN+rVV10": -4.55, "rev-vdW-DF2": -3.88, "optB88-vdW": -3.49, "spread": "1.06 eV (23%)"}, "vibrations": "calculated", "log10_prefactor_per_second_at_250_C": 13.1, "notes_on_the_results": {"doubts": ["An approximate top stands in for its transition state, so its rate is rough."]}}, "log10_rate_of_the_fastest_reaction_per_site_per_second": {"r²SCAN+rVV10": [4.2, 4.2, 4.1], "rev-vdW-DF2": [4.2, 4.2, 4.1], "optB88-vdW": [4.2, 4.2, 4.1], "spread": [0.0, 0.0, 0.0]}, "other_reactions": [{"equation": "Ru(tmm)(CO)₃ → Ru(tmm)(CO)₂* + CO*", "doubts": ["Some of these results are doubtful; see the notes after them."], "r²SCAN+rVV10": {"reaction_energy_eV": -4.26}, "notes_on_the_results": {"doubts": ["At 250 °C its product mostly falls back.", "Its top has no imaginary vibration among the atoms that were moved, so it's very flat, or needs more of the face to move.", "Its reaction energy is that of a lower form of the product, to which no way was calculated."]}}], "notes_on_the_results": {"doubts": ["The bound molecule has a bond far longer than in the gas (Ru–C, by 61%), so it's only loosely called whole. Its binding, and the barriers that count from it, are those of a molecule that has already opened or partly come apart."]}}, "AlN": {"cell": "1.00 nm², 144 atoms before the gas, 1×1 k-points and 540 eV", "whole_molecule": {"held_by": "no bond or hydrogen bond, going by distances", "shortest_distances_Å": {"its O to the face's H": 2.48}, "bader_charge_of_the_bound_molecule_e": -0.02, "binding_energy_eV": {"r²SCAN+rVV10": -0.53, "rev-vdW-DF2": -0.44, "optB88-vdW": -0.63, "HSE06-D3(BJ)": -0.54, "ωB97M-V": -0.55, "spread": "0.19 eV (36%)"}, "vibrations": "calculated", "desorption": {"log10_prefactor_per_second_at_250_C": 16.9, "log10_rate_constant_per_second": {"r²SCAN+rVV10": [11.9, 12.9, "at once"], "rev-vdW-DF2": ["at once", "at once", "at once"], "optB88-vdW": [10.7, 11.9, 12.7], "HSE06-D3(BJ)": [11.8, 12.8, "at once"], "ωB97M-V": [11.6, 12.7, "at once"]}}}, "fastest_reaction_by_r²SCAN+rVV10_at_250_C": {"equation": "Ru(tmm)(CO)₃ → Ru(tmm)(CO)₂* + CO", "doubts": ["Some of these results are doubtful; see the notes after them."], "sort": "loss of its CO to the gas", "lengths_at_its_top_Å": {"Ru–C, parting": 2.12, "Ru–N, forming": 3.34}, "barrier_eV": {"r²SCAN+rVV10": 1.81, "rev-vdW-DF2": 1.77, "optB88-vdW": 1.66, "HSE06-D3(BJ)": 1.92, "ωB97M-V": 2.05, "spread": "0.39 eV (22%)"}, "reaction_energy_with_the_by_product_in_the_gas_eV": {"r²SCAN+rVV10": 0.76, "rev-vdW-DF2": 0.86, "optB88-vdW": 0.62, "HSE06-D3(BJ)": 0.68, "ωB97M-V": 0.45, "spread": "0.41 eV (54%)"}, "desorption_barrier_of_the_by_product_eV": {"r²SCAN+rVV10": 0.17, "rev-vdW-DF2": 0.16, "optB88-vdW": 0.23, "HSE06-D3(BJ)": 0.19, "ωB97M-V": 0.18, "spread": "0.07 eV (41%)"}, "vibrations": "calculated", "log10_prefactor_per_second_at_250_C": 13.2, "notes_on_the_results": {"doubts": ["Its saddle is very loose, or another motion's."]}}, "log10_rate_of_the_fastest_reaction_per_site_per_second": {"r²SCAN+rVV10": [-15.6, -12.6, -10.5], "rev-vdW-DF2": [-16.2, -13.1, -10.9], "optB88-vdW": [-12.6, -10.2, -8.5], "HSE06-D3(BJ)": [-16.8, -13.6, -11.3], "ωB97M-V": [-18.2, -14.7, -12.3], "spread": [5.6, 4.5, 3.8]}, "other_reactions": [{"equation": "N–H* + Ru(tmm)(CO)₃ → N–Ru(CO)₃(tmm·H)*", "doubts": ["Some of these results are doubtful; see the notes after them."], "r²SCAN+rVV10": {"reaction_energy_eV": 0.75}, "notes_on_the_results": {"doubts": ["At 250 °C its product mostly falls back.", "Another proposed path, which might be lower, came to nothing in DFT.", "A path with a saddle 0.27 eV lower was passed over, for its poorer product or its other stages.", "Its reaction energy is that of a lower form of the product, to which no way was calculated."]}}]}}, "inhibitor_on_the_clean_surfaces": {"Ru(0001)": {"cell": "1.01 nm², 64 atoms before the gas, 3×3 k-points and 510 eV", "whole_molecule": {"held_by": "3 bonds between its C and the face's Ru and 1 bond between its N and the face's Ru", "shortest_distances_Å": {"its C to the face's Ru": 2.15, "its N to the face's Ru": 2.21}, "its_most_stretched_bond": "C–C, by 4%", "bader_charge_of_the_bound_molecule_e": -0.29, "binding_energy_eV": {"r²SCAN+rVV10": -3.48, "rev-vdW-DF2": -3.03, "optB88-vdW": -2.75, "spread": "0.73 eV (21%)"}, "vibrations": "calculated", "desorption": {"log10_prefactor_per_second_at_250_C": 19.0, "log10_rate_constant_per_second": {"r²SCAN+rVV10": [-22.2, -14.3, -8.9], "rev-vdW-DF2": [-16.8, -10.0, -5.3], "optB88-vdW": [-13.5, -7.2, -3.0], "spread": [8.7, 7.1, 5.9]}}}, "fastest_reaction_by_r²SCAN+rVV10_at_250_C": {"equation": "aniline → NHPh* + H*, by N–H scission", "doubts": ["Some of these results are doubtful; see the notes after them."], "sort": "scission of its N–H bond", "lengths_at_its_top_Å": {"N–H, parting": 1.45}, "bader_charge_of_the_gas's_atoms_at_its_end_e": -1.01, "barrier_eV": {"r²SCAN+rVV10": 0.95, "rev-vdW-DF2": 0.91, "optB88-vdW": 0.94, "spread": "0.04 eV (4%)"}, "top_eV": {"r²SCAN+rVV10": -2.53, "rev-vdW-DF2": -2.12, "optB88-vdW": -1.8, "spread": "0.73 eV (29%)"}, "reaction_energy_eV": {"r²SCAN+rVV10": -3.47, "rev-vdW-DF2": -3.03, "optB88-vdW": -2.73, "spread": "0.74 eV (21%)"}, "vibrations": "calculated and estimated", "log10_prefactor_per_second_at_250_C": 13.3, "notes_on_the_results": {"doubts": ["By r²SCAN+rVV10 at 250 °C its H could return within a second, so its rate holds only if that H is carried off.", "Its reaction energy is that of a lower form of the product, to which no way was calculated."]}}, "log10_rate_of_the_fastest_reaction_per_site_per_second": {"r²SCAN+rVV10": [4.1, 5.3, 5.3], "rev-vdW-DF2": [4.6, 5.3, 5.3], "optB88-vdW": [4.2, 5.3, 5.3], "spread": [0.5, 0.0, 0.0]}, "other_reactions": [{"equation": "aniline → C₆H₆N* + H*, by C–H scission", "r²SCAN+rVV10": {"top_eV": -2.55, "reaction_energy_eV": -3.14}}]}, "AlN": {"cell": "1.00 nm², 144 atoms before the gas, 1×1 k-points and 510 eV", "whole_molecule": {"held_by": "no bond or hydrogen bond, going by distances", "shortest_distances_Å": {"its H to the face's H": 2.3}, "bader_charge_of_the_bound_molecule_e": 0.01, "binding_energy_eV": {"r²SCAN+rVV10": -0.66, "rev-vdW-DF2": -0.56, "optB88-vdW": -0.74, "HSE06-D3(BJ)": -0.65, "ωB97M-V": -0.73, "spread": "0.18 eV (27%)"}, "vibrations": "calculated", "desorption": {"log10_prefactor_per_second_at_250_C": 16.7, "log10_rate_constant_per_second": {"r²SCAN+rVV10": [10.1, 11.4, 12.2], "rev-vdW-DF2": [11.2, 12.3, 13.0], "optB88-vdW": [9.1, 10.6, 11.6], "HSE06-D3(BJ)": [10.2, 11.5, 12.3], "ωB97M-V": [9.3, 10.7, 11.7], "spread": [2.1, 1.7, 1.4]}}}, "fastest_reaction_by_r²SCAN+rVV10_at_250_C": {"equation": "NH₂* + aniline → NHPh* + NH₃", "doubts": ["Some of these results are doubtful; see the notes after them."], "sort": "condensation of its N–H with the face's N–H group", "lengths_at_its_top_Å": {"N–H, parting": 1.02, "H–N, forming": 2.5, "Al–N, forming": 3.63}, "barrier_eV": {"r²SCAN+rVV10": 1.91, "rev-vdW-DF2": 1.74, "optB88-vdW": 1.76, "HSE06-D3(BJ)": 1.92, "ωB97M-V": 1.87, "spread": "0.18 eV (9%)"}, "top_eV": {"r²SCAN+rVV10": 1.25, "rev-vdW-DF2": 1.18, "optB88-vdW": 1.02, "HSE06-D3(BJ)": 1.27, "ωB97M-V": 1.14, "spread": "0.25 eV (20%)"}, "reaction_energy_with_the_by_product_in_the_gas_eV": {"r²SCAN+rVV10": 0.35, "rev-vdW-DF2": 0.4, "optB88-vdW": 0.31, "HSE06-D3(BJ)": 0.28, "ωB97M-V": 0.33, "spread": "0.12 eV (34%)"}, "desorption_barrier_of_the_by_product_eV": {"r²SCAN+rVV10": 0.34, "rev-vdW-DF2": 0.3, "optB88-vdW": 0.36, "HSE06-D3(BJ)": 0.32, "ωB97M-V": 0.34, "spread": "0.06 eV (18%)"}, "vibrations": "calculated", "log10_prefactor_per_second_at_250_C": 12.0, "notes_on_the_results": {"doubts": ["A stretch of its way has no located saddle, and a higher one may lie there.", "Its saddle is very loose, or another motion's."]}}, "log10_rate_of_the_fastest_reaction_per_site_per_second": {"r²SCAN+rVV10": [-15.5, -12.4, -10.3], "rev-vdW-DF2": [-14.6, -11.7, -9.7], "optB88-vdW": [-12.6, -10.1, -8.4], "HSE06-D3(BJ)": [-15.6, -12.6, -10.5], "ωB97M-V": [-14.1, -11.4, -9.4], "spread": [3.0, 2.5, 2.1]}}}, "inhibitor_layers": {"Ru(0001)": {"form": "a layer of C₆H₆N from aniline, held by N–Ru and C–Ru bonds (aniline → C₆H₆N* + ½ H₂)", "molecules_in_the_cell": 3, "molecules_per_nm2": 1.9, "height_Å": 2.6, "bonds_to_the_face": {"N–Ru": {"for_each_molecule": 1.0, "mean_Å": 2.14}, "C–Ru": {"for_each_molecule": 4.7, "mean_Å": 2.28}}, "share_of_the_face_hidden_from_above": 0.74, "widest_opening_from_above_Å": 3.6, "widest_opening_with_one_missing_Å": 6.8, "energy_of_adding_the_first_eV": {"r²SCAN+rVV10": -2.85, "rev-vdW-DF2": -2.47, "optB88-vdW": -2.26, "spread": "0.59 eV (21%)"}, "loss_by_H₂": {"equation": "C₆H₆N* + H₂ → aniline + H*", "doubts": ["Some of these results are doubtful; see the notes after them."], "top_eV": {"rev-vdW-DF2": -0.07, "optB88-vdW": 0.04}, "note": "In r²SCAN+rVV10 its top is crossed far faster than this, and the rate is set by the escape of what leaves.", "reaction_energy_with_the_by_product_adsorbed_eV": {"rev-vdW-DF2": -0.86, "optB88-vdW": -0.77}, "reaction_energy_with_the_by_product_in_the_gas_eV": {"r²SCAN+rVV10": 1.84, "rev-vdW-DF2": 1.58, "optB88-vdW": 1.45, "spread": "0.39 eV (21%)"}, "vibrations": "calculated", "log10_rate_per_molecule_per_second": {"r²SCAN+rVV10": [-14.5, -9.3, -6.3], "rev-vdW-DF2": [-10.7, -6.8, -4.2], "optB88-vdW": [-9.2, -5.6, -3.2], "spread": [5.3, 3.7, 3.1]}, "notes_on_the_results": {"doubts": ["The layer is crowded, in that its weakest molecule gains 0.5 eV less than a lone one in r²SCAN+rVV10. Any one molecule's loss can relieve that, so a fast loss may only thin the layer."]}}}, "AlN": {"no_layer": "No layer was built, since by r²SCAN+rVV10 the whole molecule leaves within a second even at 100 °C, and no reaction that was found would leave a lasting product within an hour at 1 kPa and up to 400 °C."}}, "precursor_on_a_full_layer": {"Ru(0001)": {"cell": "1.57 nm², with 139 atoms in the slab and its layer, 2×2 k-points and a cutoff of 540 eV", "not_searched": ["No further reaction was searched, since in the learned potential the precursor reacts freely with the face itself."], "whole_molecule": {"held_by": "bonding of its C to the face's Ru, bonding of its Ru to the face's Ru, bonding of its O to the face's Ru and hydrogen bonding of its O to an inhibitor's H", "shortest_distances_Å": {"its C to the face's Ru": 1.94}, "height_of_its_Ru_above_the_undisturbed_layer's_highest_heavy_atom_Å": 0.1, "bader_charge_of_the_bound_molecule_e": -1.5, "binding_energy_eV": {"r²SCAN+rVV10": -3.82, "rev-vdW-DF2": -3.33, "optB88-vdW": -3.19, "spread": "0.63 eV (16%)"}, "vibrations": "estimated", "desorption": {"log10_prefactor_per_second_at_250_C": 20.4, "log10_rate_constant_per_second": {"r²SCAN+rVV10": [-24.7, -16.1, -10.2], "rev-vdW-DF2": [-18.9, -11.3, -6.3], "optB88-vdW": [-17.1, -9.9, -5.1], "spread": [7.6, 6.2, 5.1]}}}, "fastest_reaction_by_r²SCAN+rVV10_at_250_C": {"equation": "Ru(tmm)(CO)₃ → Ru(tmm)(CO)₂* + CO*", "doubts": ["Some of these results are doubtful; see the notes after them."], "sort": "scission of its Ru–CO bond", "lengths_at_its_top_Å": {"Ru–C, parting": 2.75}, "barrier_eV": {"r²SCAN+rVV10": 0.11, "rev-vdW-DF2": 0.12, "optB88-vdW": 0.13, "spread": "0.02 eV (18%)"}, "top_eV": {"r²SCAN+rVV10": -3.72, "rev-vdW-DF2": -3.21, "optB88-vdW": -3.06, "spread": "0.66 eV (18%)"}, "reaction_energy_eV": {"r²SCAN+rVV10": -4.05, "rev-vdW-DF2": -3.57, "optB88-vdW": -3.37, "spread": "0.68 eV (17%)"}, "vibrations": "estimated", "log10_prefactor_per_second_at_250_C": 12.9, "notes_on_the_results": {"doubts": ["By r²SCAN+rVV10 at 250 °C its product mostly falls back, so its rate rests on the assumed further step, and would be higher if that is quicker."]}}, "log10_rate_of_the_fastest_reaction_per_site_per_second": {"r²SCAN+rVV10": [2.9, 2.4, 2.0], "rev-vdW-DF2": [2.9, 2.4, 2.1], "optB88-vdW": [2.3, 1.9, 1.6], "spread": [0.6, 0.5, 0.5]}}}, "precursor_on_a_layer_with_one_molecule_missing": {"Ru(0001)": {"cell": "1.57 nm², with 126 atoms in the slab and its layer, 2×2 k-points and a cutoff of 540 eV", "not_searched": ["No further reaction was searched, since in the learned potential the precursor reacts freely with the face itself."], "whole_molecule": {"held_by": "bonding of its C to the face's Ru, bonding of its Ru to the face's Ru and bonding of its O to the face's Ru", "shortest_distances_Å": {"its C to the face's Ru": 1.94}, "height_of_its_Ru_above_the_undisturbed_layer's_highest_heavy_atom_Å": 0.1, "bader_charge_of_the_bound_molecule_e": -1.24, "binding_energy_eV": {"r²SCAN+rVV10": -4.12, "rev-vdW-DF2": -3.48, "optB88-vdW": -3.31, "spread": "0.81 eV (20%)"}, "vibrations": "estimated", "desorption": {"log10_prefactor_per_second_at_250_C": 18.9, "log10_rate_constant_per_second": {"r²SCAN+rVV10": [-30.0, -20.6, -14.3], "rev-vdW-DF2": [-22.3, -14.4, -9.1], "optB88-vdW": [-20.3, -12.8, -7.7], "spread": [9.7, 7.8, 6.6]}}}, "fastest_reaction_by_r²SCAN+rVV10_at_250_C": {"equation": "Ru(tmm)(CO)₃ → Ru(tmm)(CO)₂* + CO*", "doubts": ["Some of these results are doubtful; see the notes after them."], "sort": "scission of its Ru–CO bond", "lengths_at_its_top_Å": {"Ru–C, parting": 2.36}, "barrier_eV": {"r²SCAN+rVV10": 0.18, "rev-vdW-DF2": 0.15, "optB88-vdW": 0.12, "spread": "0.06 eV (33%)"}, "top_eV": {"r²SCAN+rVV10": -3.94, "rev-vdW-DF2": -3.33, "optB88-vdW": -3.19, "spread": "0.75 eV (19%)"}, "reaction_energy_eV": {"r²SCAN+rVV10": -4.14, "rev-vdW-DF2": -3.57, "optB88-vdW": -3.38, "spread": "0.76 eV (18%)"}, "vibrations": "estimated", "log10_prefactor_per_second_at_250_C": 12.9, "notes_on_the_results": {"doubts": ["By r²SCAN+rVV10 at 250 °C its product mostly falls back, so its rate rests on the assumed further step, and would be higher if that is quicker, as when its parts move apart on the metal or one of them desorbs."]}}, "log10_rate_of_the_fastest_reaction_per_site_per_second": {"r²SCAN+rVV10": [0.5, 0.4, 0.4], "rev-vdW-DF2": [1.3, 1.1, 1.0], "optB88-vdW": [1.1, 0.9, 0.8], "spread": [0.8, 0.7, 0.6]}}}, "comparison": {"about": "These are calculated steps on ideal slabs, and no forecast of whether or where a film grows, even where the methods agree. A rule that we built on such steps called 22 of 50 published cases of selective deposition rightly (44%), where always saying “no selectivity” gets 25. What follows comes from the same states as the rates above. The precursor's uptake is how often an empty site gains it for at least a second. Where the bound molecule stays that long, every collision is assumed to count, less any that a calculated saddle before that state turns back. Otherwise it's the collisions times the chance of its likeliest reaction that leaves its central atom there. It has a range where a product can fall back or carry that atom off, or where the whole molecule, if it ignored its neighbours, would fill most sites but leaves within a second, as the further step that uses that state up takes a second or no time. Where r²SCAN+rVV10 has a by-product leave within that second, its calculated exit is the further step, and gives no range. By our own criterion the inhibitor stays where a lone molecule takes the layer's form within 100 s at 100 Pa, and then can't return to the gas within a second. A form that loses an H to a metal, or an acidic one to a bare metallic nitride's N or a metal's adsorbed O (whose hop to the metal is assumed), stays instead unless it's over 0.2 eV uphill in free energy, with that H adsorbed or gone as H₂ at 0.1 Pa, and always where we lack the H's energy. The layer is then taken to be complete, unless heat removes one of its molecules, or takes one over the top of a scission on a metal (other than a β hydrogen's), within a second, which may only thin it, and the precursor then has no rate. Nor has it where a form that wouldn't last crosses such a top, or loses one of two fragments other than H, sooner than it returns to the gas. Otherwise, where no form stays the surface is taken to be clean, though a few molecules may still break there, and where only another form does, whose layer wasn't calculated, the precursor has no rate. A layer is full by our own cut-off on what a further molecule gains, and a missing molecule's site is as it was before the inhibitor came. Further bonds, cross-links and reactions of a molecule's leftover ligands are left out, and only a few sorts of loss were searched. A form that has given off a by-product is assumed not to return, though on a hydroxylated oxide it might, by taking a neighbouring OH's proton.", "the_inhibitor's_fate": {"Ru(0001)": {"note": "These leave out its decomposition, which has no calculated rate.", "r²SCAN+rVV10": ["stays unless it decomposes", "stays unless it decomposes", "stays unless it decomposes"], "rev-vdW-DF2": ["stays unless it decomposes", "stays unless it decomposes", "stays unless it decomposes"], "optB88-vdW": ["stays unless it decomposes", "stays unless it decomposes", "stays unless it decomposes"]}, "AlN": {"r²SCAN+rVV10": ["reacts too slowly to stay", "reacts too slowly to stay", "reacts too slowly to stay"], "rev-vdW-DF2": ["reacts too slowly to stay", "reacts too slowly to stay", "reacts too slowly to stay"], "optB88-vdW": ["reacts too slowly to stay", "reacts too slowly to stay", "reacts too slowly to stay"], "HSE06-D3(BJ)": ["reacts too slowly to stay", "reacts too slowly to stay", "reacts too slowly to stay"], "ωB97M-V": ["reacts too slowly to stay", "reacts too slowly to stay", "reacts too slowly to stay"]}}, "log10_of_the_precursor's_uptake_on_Ru(0001)_over_that_on_AlN": {"without the inhibitor": {"r²SCAN+rVV10": [19.8, 16.8, 14.6], "rev-vdW-DF2": [20.4, 17.3, 15.1], "optB88-vdW": [16.9, 14.4, 12.6], "spread": [3.5, 2.9, 2.5]}}, "at_250_C": {"the inhibitor": "By r²SCAN+rVV10, on Ru(0001) the inhibitor stays unless it decomposes, and on AlN it reacts too slowly to stay. On Ru(0001) one more molecule would still lower the free energy, by about 0.2 eV, so a real layer may be denser, and may block better. On Ru(0001) no rate is given for the layer's loss by heat. The film's own surface is like Ru(0001), so in this model further doses of the inhibitor would fare on the film as they do there.", "without the inhibitor": "By r²SCAN+rVV10, on Ru(0001) the precursor binds by 4.2 eV and stays, and is assumed to be taken up at every collision, which is an upper limit, as any barrier on its way in is left out. On Ru(0001) its bound state already has a bond far longer than in the gas, and so is partly reacted. On AlN the precursor is taken up by reacting (Ru(tmm)(CO)₃ → Ru(tmm)(CO)₂* + CO), at under 10^-10 s⁻¹. On AlN that reaction may have an easier way than the one that is given, so the rate may be too low. Its calculated uptake is at least tenfold faster on Ru(0001) by all 3 methods."}}, "run_times": {"about": "Measured hours of all the calculations that this pair draws on, most of which other records share. A card is a GPU.", "programs": ["dft", "dft", "PET-MAD-S 1.6.0", "simple-dftd3 1.7"], "r²SCAN+rVV10": {"core_hours": 1175.69, "card_hours": 0.46}, "rev-vdW-DF2": {"core_hours": 146.96}, "optB88-vdW": {"core_hours": 153.34}, "HSE06-D3(BJ)": {"core_hours": 1.39, "card_hours": 0.15}, "ωB97M-V": {"core_hours": 8.46, "card_hours": 0.23}, "searches, and other runs": {"core_hours": 417.12, "card_hours": 0.28}}}